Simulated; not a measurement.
{"formula": "CoNi3Si8", "space_group": "Pm-3m", "property": "dilute substitutional solute", "of": {"solute": "B", "on_the_site_of": "Si"}, "method": {"name": "r²SCAN supercell, relaxed in a fixed cell and corrected for its strain", "program": "dft", "known_error": "In pure non-magnetic metals, plain r²SCAN missed 22 measured heats of solution by 0.13 eV on average and up to 0.5, 32 changes of volume by 0.6 Å³ and up to 3.8, with transition metals' the worst, and 18 bindings with a vacancy by 0.07 eV and up to 0.2, and all three heats at saturation were 0.3 to 0.7 eV too high; no compound was checked."}, "notes": ["One atom of B took the place of one of Si in a supercell of 48 atoms that repeats every 9.3 Å, and the atoms were relaxed in the fixed cell.", "No site between the atoms was calculated, and B usually prefers one in a metal. Each relaxation kept its starting symmetry, so a lower form with less would have been missed. Zero-point motion and the entropy of vibrations are left out."], "values": {"replaces": "Si", "heat_of_solution_from_its_element_eV": 1.33, "chemical_potential_of_the_replaced_atom_for_that_heat_from_its_element_eV": -0.21, "heat_of_solution_at_saturation_eV": 1.33, "change_of_volume_Å3_per_solute_atom": -6.9, "strongest_binding_with_a_neighbouring_vacancy_that_is_not_rare_at_that_chemical_potential_eV": -0.14, "that_vacancy_is_of": "Si"}, "structure": {"cell": {"a": 5.351}, "sites": [["Co", "1a", 0, 0, 0], ["Ni", "3c", 0, 0.5, 0.5], ["Si", "8g", 0.2481, 0.2481, 0.2481]], "relaxed_in": "r²SCAN", "starting_structure": "an ordered model of a disordered alloy, made by putting other elements into a structure from the Materials Project or the Crystallography Open Database and relaxing it with the learned potential PET-OMat"}, "ground_state": {"method": "r²SCAN", "program": "dft", "energy_above_hull_meV_per_atom": 0, "magnetic_order": "none"}, "notes_on_the_results": {"notes": ["Its heat of solution on Si is 1.33 eV, counted from α-rhombohedral B (space group R-3m). That is for the growth of the host that favours the solute most, with a chemical potential, counted from the element at 0 K, of −0.21 eV for Si, in equilibrium with solid CoNiSi₄ from the Materials Project and solid NiSi from the Materials Project. None of the compounds of B that were calculated would form first in that growth, so the heat at saturation is the same. The higher that is, the less dissolves there. The other elements' sites weren't calculated, and may be cheaper.", "Relaxing moves the nearest atoms: 1 Co by 0.03 Å inwards; 3 Ni by 0.06 Å inwards on average; 6 Si by 0.05 Å inwards on average. By the cell's stress and the host's bulk modulus, each atom of B would shrink the crystal by 6.9 Å³, or 54% of a mean atom's volume. For the fixed cell's strain, 0.03 eV has been taken off its energy there. No moment was put on the solute.", "Its binding energy with a vacancy of Si at 2.70 Å is −0.14 eV, so they repel. There the B, which is on Si, moves 0.15 Å away from the empty site. With other neighbours it is 0.35 eV for Co at 2.30 Å, 0.06 eV for Ni at 2.32 Å and −0.14 eV for Si at 2.65 Å. Each is counted from the solute and the vacancy in cells of their own, with every cell corrected for its strain. A lone vacancy takes 1.17 eV on Si, 2.08 eV on Ni and 2.56 eV on Co, in the growth for which the heat of solution is given. A kind that takes over 0.3 eV more than the cheapest is rare, and its binding doesn't count."]}, "run_times": {"this_property": ["Choice of a supercell: 2 s on 16 vCPUs (AMD EPYC).", "r²SCAN single point, 3 runs (12 atoms, 1,372 k-points): 10 to 15 s each on 4 vCPUs (AMD EPYC), summing to 39 s.", "r²SCAN single point, 16 runs: from 14 s (47 atoms, 3×3×3 k-mesh, spin-polarised) to 3.5 min (47 atoms, 7×7×7 k-mesh) on 16 vCPUs (AMD EPYC), summing to 21 min.", "r²SCAN relaxation in a fixed cell, 16 runs (3×3×3 k-mesh): from 12 s (47 atoms, 5 steps) to 66 s (47 atoms, 9 steps) on 16 vCPUs (AMD EPYC), summing to 7.8 min.", "Together these used 7.7 vCPU-hours.", "Its runs, timed or not, include those on the perfect crystal, but not any shared ones behind its elements' energies and its competing phases."]}}